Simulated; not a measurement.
{"series": "A metal's adatom takes a ligand from the terrace and desorbs (the element that it takes: I; the atoms of that element that it already has: 1; its other ligands, which are O atoms: 0; the atoms of that element on the cell's terrace: 1)", "what_changes": "the metal and its face", "about": "These values are gathered from the members' own records, and the series may have further members that aren't given here. A pair of members is compared in the methods that have both. The methods disagree on it if two put it in opposite orders, each by more than any stated margin, and it's otherwise too close to tell if one is within that margin. Signs are counted likewise. A percentage is null where the mean size is within the margin. Agreement between methods doesn't show that they're right.", "quantities": [{"quantity": "the barrier to the ligand's uptake, from the lowest earlier minimum, in eV", "methods_and_checks": [{"for": ["Al on Al(111)", "Cu on Cu(100)", "Cu on Cu(111)", "Mo on Mo(110)", "Ru on Ru(0001)"], "about": "Plane-wave PAW DFT on slabs in the DFT code, with no zero-point terms. A learned potential proposed the structures, r²SCAN+rVV10 converged them, and any other method is a single point on those. This sort of step hasn't been checked against measurements. In a related check of 14 measured bonds of H, O, Cl and I atoms to metals, r²SCAN+rVV10 overbound by a mean 12% (28% in the four with a halogen), where RPBE erred by 5%. RPBE has no dispersion term, so can put a state that dispersion binds, as it does a large adsorbed molecule, far too high. The methods' agreement is therefore also counted without it. Each member's path starts from just one arrangement. So a difference of several tenths of an eV, or as much as a barrier itself, may only reflect the side from which the ligand comes, or a missed path."}, {"for": ["Co on Co(0001)", "Ni on Ni(111)", "Ru on Ru(10-10)", "Ti on Ti(0001)"], "about": "Plane-wave PAW DFT on slabs in the DFT code, with no zero-point terms. A learned potential proposed the structures, r²SCAN+rVV10 converged them, and any other method is a single point on those. This sort of step hasn't been checked against measurements. In a related check of 14 measured bonds of H, O, Cl and I atoms to metals, r²SCAN+rVV10 overbound by a mean 12% (28% in the four with a halogen), where RPBE erred by 5%. The methods' agreement is therefore also counted without them. Each member's path starts from just one arrangement. So a difference of several tenths of an eV, or as much as a barrier itself, may only reflect the side from which the ligand comes, or a missed path."}], "members": [{"member": "Al on Al(111)", "note": "Its own record lists a doubt. The barrier's saddle is that of the approach across the terrace, with the new bond's atoms still 4.2 Å apart.", "r²SCAN+rVV10": 0.01, "rev-vdW-DF2": 0.01, "RPBE": 0.02}, {"member": "Co on Co(0001)", "note": "Its own record lists a doubt.", "r²SCAN+rVV10": 0.07, "rev-vdW-DF2": 0.08, "RPBE": 0.06}, {"member": "Cu on Cu(100)", "note": "Its own record lists a doubt. One of its adsorbed product's ligands still sits in a hollow of the terrace. The barrier's saddle is that of the approach across the terrace, with the new bond's atoms still 3.9 Å apart.", "r²SCAN+rVV10": 0.22, "RPBE": 0.15}, {"member": "Cu on Cu(111)", "note": "Its own record lists a doubt.", "r²SCAN+rVV10": 0.08, "rev-vdW-DF2": 0.08, "RPBE": 0.07}, {"member": "Mo on Mo(110)", "note": "Its own record lists a doubt. The barrier counts from before a move of 6.2 Å to the path's start, whose own saddle wasn't located. ", "r²SCAN+rVV10": 0.3, "rev-vdW-DF2": 0.3, "RPBE": 0.29}, {"member": "Ni on Ni(111)", "note": "Its own record lists a doubt.", "r²SCAN+rVV10": 0.13, "rev-vdW-DF2": 0.13, "RPBE": 0.12}, {"member": "Ru on Ru(0001)", "note": "Its own record lists a doubt. One of its adsorbed product's ligands still sits in a hollow of the terrace. The barrier's saddle is that of the approach across the terrace, with the new bond's atoms still 4.2 Å apart. The new bond forms over another saddle than the barrier's, which r²SCAN+rVV10 puts at +0.19 eV from the surface before the step.", "r²SCAN+rVV10": 0.22, "rev-vdW-DF2": 0.21, "RPBE": 0.2}, {"member": "Ru on Ru(10-10)", "note": "Its own record lists a doubt. Its path ends 0.35 eV above the lowest adsorbed product found.", "r²SCAN+rVV10": 0.22, "rev-vdW-DF2": 0.2, "RPBE": 0.31}, {"member": "Ti on Ti(0001)", "note": "Its own record lists a doubt. One of its adsorbed product's ligands still sits in a hollow of the terrace. The barrier's saddle is that of the approach across the terrace, with the new bond's atoms still 3.9 Å apart.", "r²SCAN+rVV10": 0.1, "rev-vdW-DF2": 0.07, "RPBE": 0.09}]}, {"quantity": "the reaction energy of the ligand's uptake, to the lowest adsorbed product found, in eV", "methods_and_checks": [{"for": ["Al on Al(111)", "Cu on Cu(100)", "Cu on Cu(111)", "Mo on Mo(110)", "Ru on Ru(0001)"], "about": "Plane-wave PAW DFT on slabs in the DFT code, with no zero-point terms. A learned potential proposed the structures, r²SCAN+rVV10 converged them, and any other method is a single point on those. This sort of step hasn't been checked against measurements. In a related check of 14 measured bonds of H, O, Cl and I atoms to metals, r²SCAN+rVV10 overbound by a mean 12% (28% in the four with a halogen), where RPBE erred by 5%. RPBE has no dispersion term, so can put a state that dispersion binds, as it does a large adsorbed molecule, far too high. The methods' agreement is therefore also counted without it."}, {"for": ["Co on Co(0001)", "Ni on Ni(111)", "Ru on Ru(10-10)", "Ti on Ti(0001)"], "about": "Plane-wave PAW DFT on slabs in the DFT code, with no zero-point terms. A learned potential proposed the structures, r²SCAN+rVV10 converged them, and any other method is a single point on those. This sort of step hasn't been checked against measurements. In a related check of 14 measured bonds of H, O, Cl and I atoms to metals, r²SCAN+rVV10 overbound by a mean 12% (28% in the four with a halogen), where RPBE erred by 5%. The methods' agreement is therefore also counted without them."}], "members": [{"member": "Al on Al(111)", "note": "Its own record lists a doubt.", "r²SCAN+rVV10": -0.29, "rev-vdW-DF2": -0.26, "RPBE": -0.22}, {"member": "Co on Co(0001)", "note": "Its own record lists a doubt.", "r²SCAN+rVV10": -0.07, "rev-vdW-DF2": -0.12, "RPBE": -0.12}, {"member": "Cu on Cu(100)", "note": "Its own record lists a doubt. One of its adsorbed product's ligands still sits in a hollow of the terrace.", "r²SCAN+rVV10": 0.07, "rev-vdW-DF2": 0.07, "RPBE": 0.08}, {"member": "Cu on Cu(111)", "note": "Its own record lists a doubt.", "rev-vdW-DF2": -0.16, "RPBE": -0.19}, {"member": "Mo on Mo(110)", "note": "Its own record lists a doubt.", "r²SCAN+rVV10": 0.15}, {"member": "Ni on Ni(111)", "note": "Its own record lists a doubt.", "r²SCAN+rVV10": -0.19, "rev-vdW-DF2": -0.3, "RPBE": -0.27}, {"member": "Ru on Ru(0001)", "note": "Its own record lists a doubt. One of its adsorbed product's ligands still sits in a hollow of the terrace.", "r²SCAN+rVV10": 0.16, "rev-vdW-DF2": 0.08, "RPBE": 0.01}, {"member": "Ru on Ru(10-10)", "note": "Its own record lists a doubt.", "r²SCAN+rVV10": -0.16, "rev-vdW-DF2": -0.11, "RPBE": -0.08}, {"member": "Ti on Ti(0001)", "note": "Its own record lists a doubt. One of its adsorbed product's ligands still sits in a hollow of the terrace.", "r²SCAN+rVV10": 0.03, "rev-vdW-DF2": -0.01, "RPBE": -0.01}]}, {"quantity": "the desorption energy of the lowest adsorbed product found, in eV", "methods_and_checks": [{"for": ["Al on Al(111)", "Cu on Cu(100)", "Cu on Cu(111)", "Mo on Mo(110)", "Ru on Ru(0001)"], "about": "Plane-wave PAW DFT on slabs in the DFT code, with no zero-point terms. A learned potential proposed the structures, r²SCAN+rVV10 converged them, and any other method is a single point on those. This sort of step hasn't been checked against measurements. In a related check of 14 measured bonds of H, O, Cl and I atoms to metals, r²SCAN+rVV10 overbound by a mean 12% (28% in the four with a halogen), where RPBE erred by 5%. RPBE has no dispersion term, so can put a state that dispersion binds, as it does a large adsorbed molecule, far too high. The methods' agreement is therefore also counted without it."}, {"for": ["Co on Co(0001)", "Ni on Ni(111)", "Ru on Ru(10-10)", "Ti on Ti(0001)"], "about": "Plane-wave PAW DFT on slabs in the DFT code, with no zero-point terms. A learned potential proposed the structures, r²SCAN+rVV10 converged them, and any other method is a single point on those. This sort of step hasn't been checked against measurements. In a related check of 14 measured bonds of H, O, Cl and I atoms to metals, r²SCAN+rVV10 overbound by a mean 12% (28% in the four with a halogen), where RPBE erred by 5%. The methods' agreement is therefore also counted without them."}], "members": [{"member": "Al on Al(111)", "note": "Its own record lists a doubt.", "r²SCAN+rVV10": 2.43, "rev-vdW-DF2": 2.38, "RPBE": 1.63}, {"member": "Co on Co(0001)", "note": "Its own record lists a doubt.", "r²SCAN+rVV10": 4.14, "rev-vdW-DF2": 4.15, "RPBE": 2.51}, {"member": "Cu on Cu(100)", "note": "Its own record lists a doubt. One of its adsorbed product's ligands still sits in a hollow of the terrace.", "r²SCAN+rVV10": 4.43, "rev-vdW-DF2": 3.7, "RPBE": 2.3}, {"member": "Cu on Cu(111)", "note": "Its own record lists a doubt.", "r²SCAN+rVV10": 3.95, "rev-vdW-DF2": 3.31, "RPBE": 1.94}, {"member": "Mo on Mo(110)", "note": "Its own record lists a doubt.", "r²SCAN+rVV10": 6.66, "rev-vdW-DF2": 6.87, "RPBE": 5.03}, {"member": "Ni on Ni(111)", "note": "Its own record lists a doubt.", "r²SCAN+rVV10": 4.16, "rev-vdW-DF2": 4.08, "RPBE": 2.43}, {"member": "Ru on Ru(0001)", "note": "Its own record lists a doubt. One of its adsorbed product's ligands still sits in a hollow of the terrace.", "r²SCAN+rVV10": 6.1, "rev-vdW-DF2": 6.24, "RPBE": 4.21}, {"member": "Ru on Ru(10-10)", "note": "Its own record lists a doubt.", "r²SCAN+rVV10": 7.19, "rev-vdW-DF2": 7.43, "RPBE": 5.48}, {"member": "Ti on Ti(0001)", "note": "Its own record lists a doubt. One of its adsorbed product's ligands still sits in a hollow of the terrace.", "r²SCAN+rVV10": 5.06, "rev-vdW-DF2": 5.44, "RPBE": 4.01}], "agreement": {"margin": 0.03, "all methods but RPBE": {"on_each_member's_sign": {"agree": 9, "disagree": 0}, "on_each_pair's_order": {"agree": 33, "disagree": 2, "too_close_to_tell": 1}}, "all methods": {"on_each_member's_sign": {"agree": 9, "disagree": 0}, "on_each_pair's_order": {"agree": 33, "disagree": 2, "too_close_to_tell": 1}}, "rev-vdW-DF2 against r²SCAN+rVV10": {"on_each_member's_sign": {"agree": 9, "disagree": 0}, "on_each_pair's_order": {"agree": 33, "disagree": 2, "too_close_to_tell": 1}, "mean_difference": -0.0578, "mean_absolute_difference_as_percent_of_the_mean_size": 5.6, "mean_absolute_difference_in_changes_between_members_as_percent_of_their_mean_size": 24.5}, "RPBE against r²SCAN+rVV10": {"on_each_member's_sign": {"agree": 9, "disagree": 0}, "on_each_pair's_order": {"agree": 33, "disagree": 2, "too_close_to_tell": 1}, "mean_difference": -1.62, "mean_absolute_difference_as_percent_of_the_mean_size": 33.0, "mean_absolute_difference_in_changes_between_members_as_percent_of_their_mean_size": 27.6}}}, {"quantity": "the reaction energy, to the product in the gas, in eV", "methods_and_checks": [{"for": ["Al on Al(111)", "Cu on Cu(100)", "Cu on Cu(111)", "Mo on Mo(110)", "Ru on Ru(0001)"], "about": "Plane-wave PAW DFT on slabs in the DFT code, with no zero-point terms. A learned potential proposed the structures, r²SCAN+rVV10 converged them, and any other method is a single point on those. This sort of step hasn't been checked against measurements. In a related check of 14 measured bonds of H, O, Cl and I atoms to metals, r²SCAN+rVV10 overbound by a mean 12% (28% in the four with a halogen), where RPBE erred by 5%. RPBE has no dispersion term, so can put a state that dispersion binds, as it does a large adsorbed molecule, far too high. The methods' agreement is therefore also counted without it."}, {"for": ["Co on Co(0001)", "Ni on Ni(111)", "Ru on Ru(10-10)", "Ti on Ti(0001)"], "about": "Plane-wave PAW DFT on slabs in the DFT code, with no zero-point terms. A learned potential proposed the structures, r²SCAN+rVV10 converged them, and any other method is a single point on those. This sort of step hasn't been checked against measurements. In a related check of 14 measured bonds of H, O, Cl and I atoms to metals, r²SCAN+rVV10 overbound by a mean 12% (28% in the four with a halogen), where RPBE erred by 5%. The methods' agreement is therefore also counted without them."}], "members": [{"member": "Al on Al(111)", "note": "Its own record lists a doubt.", "r²SCAN+rVV10": 2.14, "rev-vdW-DF2": 2.11, "RPBE": 1.41}, {"member": "Co on Co(0001)", "note": "Its own record lists a doubt.", "r²SCAN+rVV10": 4.07, "rev-vdW-DF2": 4.03, "RPBE": 2.39}, {"member": "Cu on Cu(100)", "note": "Its own record lists a doubt. One of its adsorbed product's ligands still sits in a hollow of the terrace.", "r²SCAN+rVV10": 4.5, "rev-vdW-DF2": 3.77, "RPBE": 2.39}, {"member": "Cu on Cu(111)", "note": "Its own record lists a doubt.", "r²SCAN+rVV10": 3.78, "rev-vdW-DF2": 3.14, "RPBE": 1.75}, {"member": "Mo on Mo(110)", "note": "Its own record lists a doubt.", "r²SCAN+rVV10": 6.81, "rev-vdW-DF2": 7.06, "RPBE": 5.21}, {"member": "Ni on Ni(111)", "note": "Its own record lists a doubt.", "r²SCAN+rVV10": 3.97, "rev-vdW-DF2": 3.79, "RPBE": 2.16}, {"member": "Ru on Ru(0001)", "note": "Its own record lists a doubt. One of its adsorbed product's ligands still sits in a hollow of the terrace.", "r²SCAN+rVV10": 6.26, "rev-vdW-DF2": 6.32, "RPBE": 4.22}, {"member": "Ru on Ru(10-10)", "note": "Its own record lists a doubt.", "r²SCAN+rVV10": 7.03, "rev-vdW-DF2": 7.31, "RPBE": 5.4}, {"member": "Ti on Ti(0001)", "note": "Its own record lists a doubt. One of its adsorbed product's ligands still sits in a hollow of the terrace.", "r²SCAN+rVV10": 5.09, "rev-vdW-DF2": 5.42, "RPBE": 4.0}], "agreement": {"margin": 0.03, "all methods but RPBE": {"on_each_member's_sign": {"agree": 9, "disagree": 0}, "on_each_pair's_order": {"agree": 34, "disagree": 1, "too_close_to_tell": 1}}, "all methods": {"on_each_member's_sign": {"agree": 9, "disagree": 0}, "on_each_pair's_order": {"agree": 34, "disagree": 1, "too_close_to_tell": 1}}, "rev-vdW-DF2 against r²SCAN+rVV10": {"on_each_member's_sign": {"agree": 9, "disagree": 0}, "on_each_pair's_order": {"agree": 34, "disagree": 1, "too_close_to_tell": 1}, "mean_difference": -0.0778, "mean_absolute_difference_as_percent_of_the_mean_size": 5.8, "mean_absolute_difference_in_changes_between_members_as_percent_of_their_mean_size": 23.2}, "RPBE against r²SCAN+rVV10": {"on_each_member's_sign": {"agree": 9, "disagree": 0}, "on_each_pair's_order": {"agree": 35, "disagree": 0, "too_close_to_tell": 1}, "mean_difference": -1.64, "mean_absolute_difference_as_percent_of_the_mean_size": 33.7, "mean_absolute_difference_in_changes_between_members_as_percent_of_their_mean_size": 27.5}}}]}